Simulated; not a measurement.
{"reaction": "Sn(Me-amd)2 → Sn(Me-amd) + Me-amd", "what": "Loss of Me-amd from bis(N,N'-dimethylacetamidinato)tin as a radical, in the gas", "ligands": {"Me-amd": "N,N'-dimethylacetamidinato"}, "about": "Each species is calculated as one uncharged molecule in vacuum, in its lowest form found, whatever its form in a real solid, liquid or vapour. Molecules are chosen to fill series, and some have never been made.", "series": ["Loss of Me-amd from M(Me-amd)2 as a radical, in the gas", "Loss of X from SnX2 as a radical, in the gas"], "method": {"program": "The DFT code, in Gaussian basis sets, with all electrons and scalar relativity (X2C).", "structures": "Shapes, conformers and spins were searched with the learned potential OrbMol-v2. The lowest few of each spin were then relaxed in PBE0-D3(BJ), which also gave the harmonic vibrations. That used x2c-TZVPPall on C and H, and the energies' basis on other atoms.", "energies": "Single points on those structures, each with a search for lower electronic states, in x2c-TZVPPall (quadruple zeta from K on) with added diffuse functions, and with no counterpoise correction. Open shells are unrestricted, and so is a singlet where that lowers it. Each species has the spin that is lowest in ωB97M-V, which is the main method. ωB97M(2) is a double hybrid.", "CCSD(T)": "On restricted Hartree–Fock orbitals, in x2c-TZVPPall, plus MP2's change on going to x2c-QZVPPall with added diffuse functions. Hf to Hg instead have cc-pwCVTZ-PP and cc-pwCVQZ-PP, with core potentials. The valence is correlated, with any shells just under it, and the rest is frozen. It isn't extrapolated to a complete basis. Where CCSD(T)'s reference wasn't Hartree–Fock's lowest determinant, both runs of MP2 kept that reference, by maximum overlap. ", "thermal_terms": "An ideal gas at 1 bar, of rigid rotors with PBE0-D3(BJ)'s unscaled harmonic vibrations. The entropy of modes under about 100 cm⁻¹ is damped by Grimme's formula. Only one conformer counts, so entropies and free energies of floppy molecules are rough. All the methods share these terms, and the spin–orbit shift.", "charges_and_bond_orders": "Intrinsic charges and spin populations come from the DFT code's own form of intrinsic atomic orbitals, and bond orders are Wiberg–Mayer indices in similar orbitals.", "spin_orbit_coupling": "Its shift is that of self-consistent two-component PBE0, in a triple-zeta basis with spin–orbit core potentials on heavy atoms. A light degenerate radical has its first-order lowering instead, and a free F, Cl or Br atom has its hydride's shift plus that lowering (an atom's from the DFT code's built-in PBE atom)."}, "check_against_measurements": "This reaction counts as unchecked, as the check had too few cases like it. On 36 measured main-group bond enthalpies (nearly all to H, halogens or alkyls, and none of them to Ga or In), ωB97M-V is off by a mean of 10 kJ/mol (3.1%), and passes the marks that were set beforehand.", "check_of_the_search": "Of 139 random reactions that were searched again, with 2.5 times the effort and other random starts, 0 of 263 species and 2 of 32 saddles came out over 4 kJ/mol lower. The largest fall in a barrier was 41 kJ/mol (13%). The reaction enthalpies moved by a mean of 0.1 kJ/mol (0.04%). That leaves out 1 whose repeat hadn't ended.", "doubts": ["Some of these results are doubtful; see the notes after them."], "products_less_reactants": {"enthalpy_at_298_K_kJ_per_mol": {"ωB97M-V": 300.7, "PBE0-D3(BJ)": 287.1, "r²SCAN-D4": 281.4, "ωB97M(2)": 309.4, "CCSD(T)": 303.1}, "agreement": "The 5 values agree on its sign. They span 28 kJ/mol, or 9% of ωB97M-V's.", "its_parts_kJ_per_mol": {"ωB97M-V electronic energy": 312.3, "spin–orbit shift": -1.2, "PBE0-D3(BJ) zero-point energy": -9.0, "heating to 298 K": -1.4}, "PBE0-D3(BJ)_entropy_at_298_K_J_per_mol_K": 188, "ωB97M-V_Gibbs_energy_at_1_bar_kJ_per_mol": {"298 K": 245, "500 K": 203, "700 K": 162}, "D3(BJ)_dispersion's_part_of_PBE0's_value_kJ_per_mol": 18.5}, "the_broken_bond_in_PBE0-D3(BJ)": {"ligand": "Me-amd", "binds": "by 2 of its 2 possible donor atoms", "distances_Å": {"Sn–N": [2.186, 2.365]}, "sum_of_those_bonds'_orders": 0.95, "ligand's_intrinsic_charge_e": -0.35, "ligand's_Bader_charge_e": -0.61, "electronic_energy_to_part_the_unrelaxed_fragments_kJ_per_mol": 334, "their_relaxation_afterwards_kJ_per_mol": {"the rest": -8, "the ligand": -29}}, "ceilings_on_the_rate": {"method": "A rough ceiling, as no path was searched: the equilibrium constant, times the rate at which the two products would rejoin if every collision of hard spheres 5 Å across did so, and at most kT/h. A barrier to rejoining, a change of spin or the need to line up makes the real rate lower, perhaps by powers of ten. It's the forward rate alone, in the high-pressure limit, so a small molecule at a reactor's pressure can be far slower, and a surface far faster. The rates aren't checked against measurements, and an error of 10 kJ/mol changes one 8-fold at 300 °C. The methods share their entropies, whose error can be tenfold too, and isn't in the spread.", "200 °C": {"log10_of_the_rate_per_s": {"ωB97M-V": -13.4, "PBE0-D3(BJ)": -11.9, "r²SCAN-D4": -11.2, "ωB97M(2)": -14.3, "CCSD(T)": -13.6}, "spread_across_methods_in_powers_of_ten": 3.1, "in_ωB97M-V": {"set_by": "the products' parting", "ΔH_kJ_per_mol": 299, "log10_of_the_prefactor_of_exp(−ΔH/RT)_per_s": 19.6}}, "300 °C": {"log10_of_the_rate_per_s": {"ωB97M-V": -7.5, "PBE0-D3(BJ)": -6.3, "r²SCAN-D4": -5.8, "ωB97M(2)": -8.3, "CCSD(T)": -7.7}, "spread_across_methods_in_powers_of_ten": 2.6, "in_ωB97M-V": {"set_by": "the products' parting", "ΔH_kJ_per_mol": 297, "log10_of_the_prefactor_of_exp(−ΔH/RT)_per_s": 19.6}}, "400 °C": {"log10_of_the_rate_per_s": {"ωB97M-V": -3.4, "PBE0-D3(BJ)": -2.3, "r²SCAN-D4": -1.9, "ωB97M(2)": -4.1, "CCSD(T)": -3.6}, "spread_across_methods_in_powers_of_ten": 2.2, "in_ωB97M-V": {"set_by": "the products' parting", "ΔH_kJ_per_mol": 296, "log10_of_the_prefactor_of_exp(−ΔH/RT)_per_s": 19.6}}}, "species": [{"species": "Sn(Me-amd)2", "name": "bis(N,N'-dimethylacetamidinato)tin", "formula": "C8H18N4Sn", "spin": "singlet", "spins_tried": ["singlet", "triplet"], "starts_relaxed": {"by the learned potential": 38, "by DFT, until clearly higher": 3}, "in_PBE0-D3(BJ)": {"bonds_to_the_centre": [{"ligand": "Me-amd", "count": 2, "binds": "by 2 of its 2 possible donor atoms", "distances_Å": {"Sn–N": [2.189, 2.359]}, "sum_of_those_bonds'_orders": 0.95, "ligand's_intrinsic_charge_e": -0.35}], "angles_degrees": {"N–Sn–N": [58, 86, 96, 126]}, "centre's_charge_e": {"intrinsic": 0.7, "Bader": 1.22}, "dipole_moment_D": 2.55, "highest_filled_level_eV": -5.51, "orbital_gap_eV": 5.2, "zero_point_energy_kJ_per_mol": 685.3, "entropy_at_298_K_J_per_mol_K": 586, "strongest_harmonic_infrared_bands_[cm⁻¹,km/mol]": [[1264, 201], [1436, 167], [1623, 516], [2982, 302], [2990, 193]], "atoms_Å": "Sn 0.000 0.000 0.000; C -2.396 -1.891 -1.456; N -1.778 -0.650 -1.100; C -2.225 0.549 -1.449; C -3.378 0.765 -2.378; N -1.543 1.533 -0.913; C -1.774 2.901 -1.269; H -3.440 -1.954 -1.125; H -2.372 -2.094 -2.534; H -1.858 -2.700 -0.960; H -4.120 1.418 -1.913; H -3.034 1.268 -3.284; H -3.858 -0.168 -2.660; H -1.083 3.537 -0.714; H -1.614 3.107 -2.336; H -2.790 3.236 -1.021; C -0.233 -3.138 1.811; N -0.491 -1.762 1.499; C -0.975 -0.906 2.365; C -1.432 -1.244 3.749; N -1.026 0.336 1.901; C -1.592 1.435 2.621; H 0.419 -3.275 2.683; H -1.153 -3.711 1.989; H 0.271 -3.603 0.963; H -0.866 -0.669 4.485; H -1.320 -2.303 3.967; H -2.483 -0.972 3.870; H -2.641 1.264 2.895; H -1.044 1.676 3.542; H -1.570 2.320 1.985"}}, {"species": "Sn(Me-amd)", "name": "(N,N'-dimethylacetamidinato)tin", "formula": "C4H9N2Sn", "spin": "doublet", "⟨S²⟩_in_ωB97M-V": 0.754, "spins_tried": ["doublet", "quartet"], "starts_relaxed": {"by the learned potential": 50, "by DFT, until clearly higher": 2}, "in_PBE0-D3(BJ)": {"bonds_to_the_centre": [{"ligand": "Me-amd", "count": 1, "binds": "by 2 of its 2 possible donor atoms", "distances_Å": {"Sn–N": [2.206, 2.208]}, "sum_of_those_bonds'_orders": 1.18, "ligand's_intrinsic_charge_e": -0.29}], "angles_degrees": {"N–Sn–N": [60]}, "centre's_charge_e": {"intrinsic": 0.29, "Bader": 0.61}, "centre's_intrinsic_spin_population": 0.95, "dipole_moment_D": 3.03, "highest_filled_level_eV": -3.92, "orbital_gap_eV": 2.66, "zero_point_energy_kJ_per_mol": 342.2, "entropy_at_298_K_J_per_mol_K": 413, "strongest_harmonic_infrared_bands_[cm⁻¹,km/mol]": [[1276, 48], [1436, 109], [1592, 279], [3000, 206], [3053, 49]], "atoms_Å": "Sn 0.000 0.000 0.000; C 2.433 2.013 1.377; N 1.159 1.360 1.297; C 0.200 1.473 2.202; C 0.287 2.292 3.445; N -0.870 0.763 1.878; C -2.054 0.708 2.683; H 2.348 3.106 1.384; H 3.023 1.743 0.501; H 3.009 1.711 2.259; H 0.144 1.661 4.325; H -0.505 3.045 3.457; H 1.247 2.796 3.530; H -2.527 1.690 2.803; H -1.864 0.302 3.684; H -2.783 0.055 2.203"}}, {"species": "Me-amd", "name": "the neutral radical of the N,N'-dimethylacetamidinato ligand", "formula": "C4H9N2", "smiles": "C[N]C(C)=NC", "spin": "doublet", "⟨S²⟩_in_ωB97M-V": 0.786}], "notes_on_the_results": {"doubts": ["The DFT code warned of Me-amd in CCSD(T) (reference not lowest), so that method's value is less sure."]}, "run_times": ["search over shapes, conformers and spins, with the learned potential OrbMol-v2, 3 runs (15 to 31 atoms): 58 to 240 s each on 4 vCPUs (AMD EPYC).", "PBE0-D3(BJ) relaxations and vibrations, in the DFT code (31 atoms): 579 s on 16 vCPUs (AMD EPYC).", "single points in four functionals, with PBE0's charges and bond orders, in the DFT code (31 atoms): 214 s on 16 vCPUs (AMD EPYC).", "PBE0-D3(BJ) relaxations and vibrations, in the DFT code (16 atoms): 208 s on 8 vCPUs (AMD EPYC).", "single points in four functionals, with PBE0's charges and bond orders, in the DFT code (16 atoms): 135 s on 8 vCPUs (AMD EPYC).", "PBE0-D3(BJ) relaxations and vibrations, in the DFT code (15 atoms): 69 s on 4 vCPUs (AMD EPYC).", "single points in four functionals, with PBE0's charges and bond orders, in the DFT code (15 atoms): 68 s on 4 vCPUs (AMD EPYC).", "PBE0 single points without and with spin–orbit coupling, in the DFT code (31 atoms): 34 s on 16 vCPUs (Intel Xeon).", "CCSD(T) in a triple-zeta basis, and MP2 in a quadruple-zeta one, in the DFT code (31 atoms): 86 s on one H200.", "PBE0 single points without and with spin–orbit coupling, in the DFT code, 2 runs (15 to 16 atoms): 29 to 142 s each on 4 vCPUs (AMD EPYC).", "CCSD(T) in a triple-zeta basis, and MP2 in a quadruple-zeta one, in the DFT code, in which at least one calculation stopped for want of memory (16 atoms): 134 s on 16 vCPUs (AMD EPYC).", "CCSD(T) in a triple-zeta basis, and MP2 in a quadruple-zeta one, in the DFT code (16 atoms): 579 s on 32 vCPUs (AMD EPYC).", "CCSD(T) in a triple-zeta basis, and MP2 in a quadruple-zeta one, in the DFT code, 2 runs (15 atoms): 464 to 522 s each on 16 vCPUs (AMD EPYC).", "PBE0-D3(BJ) single points of the two unrelaxed fragments, in the DFT code (16 atoms): 16 s on 8 vCPUs (AMD EPYC)."]}